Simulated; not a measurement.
{"formula": "RbY(TeO3)2", "space_group": "Pnma", "property": "the gap and the moments in a hybrid functional", "method": {"name": "a hybrid functional, starting from the crystal as relaxed in r²SCAN", "program": "dft", "settings": {"hybrid": "PBE0"}, "run_in": "PBE0", "as_run": ["The DFT code calculated the crystal as relaxed in r²SCAN, with no atom moved, in PBE0, which has 25% exact exchange at every range, with the rest of exchange and correlation from PBE."], "in_general": "Bands and any moments are made self-consistent in the hybrid from the ground state's magnetic order, with atoms held and without spin–orbit coupling. The less a crystal screens, the more exact exchange it needs. In our tests against 125 nonmagnetic solids' measured gaps, HSE06 was mostly nearer where PBE0 gave under 5 eV, which averaged 0.5 too wide. PBE0 was nearer above. Beyond 6.5 eV both fell short. The DFT code gives the levels and the moments, and our own scripts find the band edges among them."}, "notes": ["The DFT code calculated the crystal as relaxed in r²SCAN, with no atom moved, in PBE0, which has 25% exact exchange at every range, with the rest of exchange and correlation from PBE."], "values": {"band_gap_by_PBE0_in_eV": 5.03}, "structure": {"cell": {"a": 13.821, "b": 6.062, "c": 8.679}, "sites": [["Rb", "4c", 0.1338, 0.25, 0.0045], ["Y", "4c", 0.4073, 0.25, 0.7875], ["Te", "4c", 0.1954, 0.25, 0.506], ["Te", "4c", 0.4232, 0.25, 0.2165], ["O", "4c", 0.3273, 0.25, 0.5571], ["O", "4c", 0.4778, 0.25, 0.0203], ["O", "8d", 0.0081, 0.5143, 0.8003], ["O", "8d", 0.1985, 0.0131, 0.3691]], "relaxed_in": "r²SCAN", "starting_structure": "a measured one from the Crystallography Open Database"}, "notes_on_the_results": {"notes": ["Band gap (PBE0): 5.03 eV, direct, at Γ. r²SCAN's own gap is 3.50 eV, and direct."]}, "run_times": {"this_calculation": ["PBE0 single point with band energies (40 atoms, 8 k-points, bands at 4 k-points): 29 s on 32 vCPUs (AMD EPYC)."]}}